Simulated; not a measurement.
{"formula": "YAg7F12", "space_group": "P-1", "property": "altermagnetism and spin splitting", "method": {"name": "r²SCAN", "program": "dft", "known_error": "Its classing of a given order agreed with a second analysis for all 137 antiferromagnets in our tests, so it is as sure as the calculated order and structure."}, "notes": ["These values belong to the calculated collinear order, which may well not be the real one, and another order would have others.", "The remaining notes are on the crystal's structure and ground state.", "r²SCAN can choose the wrong magnetic order, or give one to a crystal that really has none."], "caution": "The crystal's structure or ground state is in some doubt; see the notes after the results.", "structure": {"cell": {"a": 6.472, "b": 7.054, "c": 7.492, "alpha": 89.81, "beta": 79.69, "gamma": 66.58}, "sites": [["Ag", "1a", 0, 0, 0], ["Ag", "2i", 0.0371, 0.4961, 0.1983], ["Ag", "2i", 0.4483, 0.418, 0.7967], ["Ag", "2i", 0.4647, 0.9191, 0.7754], ["Y", "1b", 0, 0, 0.5], ["F", "2i", 0.0082, 0.7973, 0.7176], ["F", "2i", 0.1002, 0.1687, 0.6839], ["F", "2i", 0.2606, 0.6696, 0.9962], ["F", "2i", 0.3252, 0.2252, 0.9629], ["F", "2i", 0.3696, 0.8492, 0.3889], ["F", "2i", 0.3845, 0.4098, 0.3396]], "relaxed_in": "r²SCAN", "starting_structure": "a calculated one from the Alexandria database"}, "values": {"is_altermagnet": false, "largest_spin_moment_within_a_sphere_μB": 0.5}, "ground_state": {"method": "r²SCAN", "program": "dft", "energy_above_hull_meV_per_atom": 72, "magnetic_order": "antiferromagnetic", "kind_of_order_is_decided_in_this_method": false}, "notes_on_the_results": {"notes": ["In the calculated order, spins are opposed in all of the Ag3–Ag3 pairs at 3.53 Å and in all at 4.59 Å. An element's sites are numbered as they come in the structure. The real crystal's pattern can be another.", "It isn't an altermagnet, since a translation takes one spin's atoms to the other's, which makes the two spins' bands the same at every k-point. None of the orders that were searched is one.", "The remaining notes are on the crystal's structure and ground state.", "The crystal's relaxation began in space group R-3 with 20 atoms in the primitive cell, and didn't keep that symmetry.", "Against the structure on which the magnetic orders were first compared, the lowest one's relaxation strains the crystal by up to 31.7% and shifts atoms by up to 2.04 Å.", "Without a U, the gap in r²SCAN of a compound with moments on an open d shell can be several times too narrow."]}}